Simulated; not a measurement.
{"conductor": "HfSi2 (C49)", "space_group": "Cmcm (63)", "shape": "a free-standing (110) film with both faces ending in Si that, as cut, lies 0.38 Å above the next layer, of Si", "atoms_in_the_bare_cut's_repeat": "Hf4Si10", "nominal_thickness_nm_at_r²SCAN's_lattice": 0.83, "series": ["The (110) films of HfSi2 (C49) with both faces ending in Si that, as cut, lies 0.38 Å above the next layer, of Si"], "about": "The ballistic conductance counts the channels that are open along the current, with the atoms at rest. It's the most that this perfect periodic structure could pass, with ideal contacts, and isn't a resistivity: a real line conducts far less once it's longer than a mean free path, and roughness can scatter its surface's states most.", "method": "Plane-wave PAW DFT in VASP, in r²SCAN, PBEsol, RPBE and PBEsol+SOC, at 450 eV, with the datasets Si and Hf_pv, about 15 Å of vacuum and no dipole correction. The structure is r²SCAN's, and in PBEsol and RPBE it's scaled evenly to that method's own bulk volume, without being relaxed again. PBEsol+SOC adds spin–orbit coupling to PBEsol's converged potential, without further self-consistency. The self-consistent run, which gives the work function, has a Gaussian smearing of 0.06 eV, and k-points that span 60 Å or more. In its fixed potential we took the bands and their slopes at 614 k-points in r²SCAN, on a mesh that is 3 times as fine near the Fermi level. Our own script then continued each level linearly across its cell of that mesh, found the chemical potential at 300 K, and averaged the number of open channels over the electrons' energies. The bulk's values are calculated likewise, along the same direction. The nominal thickness is that of a layer that holds the conductor's atoms at the bulk's mean volume for an atom. The excess energy is at 0 K, over as much of the bulk crystal as its atoms make, with the rest as diamond Si. That is a lower bound, as the conductor may form a richer compound before it can stand beside that element. 1 fΩ m² is 10⁻¹⁵ Ω m², and one quantum is 77.5 µS.", "structure_found_by": "It's a flat cut through the crystal. It keeps r²SCAN's bulk lattice along its plane, in the shortest repeat. PBEsol relaxed all its atoms, both as cut and from a shaken start with no symmetry. The shaken one ended no lower, to within 6 meV, so r²SCAN then relaxed the other. Longer repeats and other packings weren't searched, so it needn't be the lowest form, and a real film might reconstruct or break up. r²SCAN's relaxation has 0.1 eV of smearing, and k-points that span 40 Å or more. With those it also tried a start with parallel moments and one with mixed signs. No moment of 0.1 μB stayed that lowers the cell by 3 meV, so the final runs start with no spin.", "tests": "Our sums gave free electrons' exact conductance within 1% in one, two and three dimensions, but they can miscount at a node or a small gap, usually upwards, unless the mesh there is very fine. Several metals' bulk conductances are within about 1% of those that a second code, our DFT code, gave by another method, and CoSi's and CuAl2's within 3%. A finer mesh moved most tested bulks' by at most about 1%. In seven films, of Cu, Ru, Mo, NiAl, MoP, CoSi and NbAs, a cutoff of 600 eV, 5 Å more vacuum, denser k-points or a finer mesh for the bands moved r²SCAN's conductance by at most 1.1%, its excess energy by 0.4% and its work function by 0.03 eV (0.7%). ", "lab_check": "The conductance hasn't been checked against measurements. The work functions missed our check, on 24 clean faces of ten elements, in films of 1.5 nm or more, against Derry, Kern and Worth's recommended values (as arXiv:1902.07811 quotes them). On average r²SCAN's were 0.28 eV (5.9%) off, PBEsol's 0.20 eV (4.2%) and RPBE's 0.41 eV (8.7%), mostly too low, where our mark was 5%. Their changes between faces were 38 to 43% off, against a mark of 35%, though about 89% had the right sign.", "results": {"r²SCAN": {"ballistic_conductance_along": {"[001]": {"in_quanta_of_2e2_over_h_per_nm_of_width": 4.67, "per_area_of_the_cross_section_per_fOhm_m2": 0.437, "the_bulk's_per_fOhm_m2": 0.417, "over_the_bulk's": 1.05, "quanta_with_the_chemical_potential_shifted_by_eV": {"-0.2": 5.68, "-0.1": 5.43, "+0.1": 4.51, "+0.2": 4.54}, "conductivity_over_the_bulk's_if_all_states_had_one_lifetime": 0.666}, "[1-10]": {"in_quanta_of_2e2_over_h_per_nm_of_width": 2.64, "per_area_of_the_cross_section_per_fOhm_m2": 0.247, "the_bulk's_per_fOhm_m2": 0.243, "over_the_bulk's": 1.02, "quanta_with_the_chemical_potential_shifted_by_eV": {"-0.2": 4.13, "-0.1": 3.69, "+0.1": 2.2, "+0.2": 2.32}, "conductivity_over_the_bulk's_if_all_states_had_one_lifetime": 0.649}}, "density_of_states_at_the_chemical_potential_per_eV_and_atom_of_the_conductor": 0.313, "the_bulk's_density_of_states": 0.216, "work_function_eV": 5.1, "excess_energy_eV_per_atom": 0.423, "excess_energy_per_nominal_surface_J_m2": 1.74}, "PBEsol": {"lengths_scaled_by": 0.9942, "ballistic_conductance_along": {"[001]": {"in_quanta_of_2e2_over_h_per_nm_of_width": 4.61, "per_area_of_the_cross_section_per_fOhm_m2": 0.434, "the_bulk's_per_fOhm_m2": 0.422, "over_the_bulk's": 1.03, "quanta_with_the_chemical_potential_shifted_by_eV": {"-0.2": 5.68, "-0.1": 4.94, "+0.1": 4.54, "+0.2": 4.33}, "conductivity_over_the_bulk's_if_all_states_had_one_lifetime": 0.631}, "[1-10]": {"in_quanta_of_2e2_over_h_per_nm_of_width": 2.74, "per_area_of_the_cross_section_per_fOhm_m2": 0.257, "the_bulk's_per_fOhm_m2": 0.259, "over_the_bulk's": 0.996, "quanta_with_the_chemical_potential_shifted_by_eV": {"-0.2": 3.93, "-0.1": 3.64, "+0.1": 2.34, "+0.2": 2.5}, "conductivity_over_the_bulk's_if_all_states_had_one_lifetime": 0.598}}, "density_of_states_at_the_chemical_potential_per_eV_and_atom_of_the_conductor": 0.35, "the_bulk's_density_of_states": 0.227, "work_function_eV": 5.03, "excess_energy_eV_per_atom": 0.43, "excess_energy_per_nominal_surface_J_m2": 1.78}, "RPBE": {"lengths_scaled_by": 1.0101, "ballistic_conductance_along": {"[001]": {"in_quanta_of_2e2_over_h_per_nm_of_width": 4.67, "per_area_of_the_cross_section_per_fOhm_m2": 0.433, "the_bulk's_per_fOhm_m2": 0.429, "over_the_bulk's": 1.01, "quanta_with_the_chemical_potential_shifted_by_eV": {"-0.2": 5.97, "-0.1": 5.49, "+0.1": 4.47, "+0.2": 4.48}, "conductivity_over_the_bulk's_if_all_states_had_one_lifetime": 0.655}, "[1-10]": {"in_quanta_of_2e2_over_h_per_nm_of_width": 2.61, "per_area_of_the_cross_section_per_fOhm_m2": 0.242, "the_bulk's_per_fOhm_m2": 0.25, "over_the_bulk's": 0.968, "quanta_with_the_chemical_potential_shifted_by_eV": {"-0.2": 4.18, "-0.1": 3.71, "+0.1": 2.16, "+0.2": 2.37}, "conductivity_over_the_bulk's_if_all_states_had_one_lifetime": 0.608}}, "density_of_states_at_the_chemical_potential_per_eV_and_atom_of_the_conductor": 0.346, "the_bulk's_density_of_states": 0.244, "work_function_eV": 4.92, "excess_energy_eV_per_atom": 0.358, "excess_energy_per_nominal_surface_J_m2": 1.44}, "PBEsol+SOC": {"lengths_scaled_by": 0.9942, "ballistic_conductance_along": {"[001]": {"in_quanta_of_2e2_over_h_per_nm_of_width": 4.46, "per_area_of_the_cross_section_per_fOhm_m2": 0.42, "the_bulk's_per_fOhm_m2": 0.416, "over_the_bulk's": 1.01, "quanta_with_the_chemical_potential_shifted_by_eV": {"-0.2": 5.31, "-0.1": 4.75, "+0.1": 4.37, "+0.2": 4.36}, "conductivity_over_the_bulk's_if_all_states_had_one_lifetime": 0.616}, "[1-10]": {"in_quanta_of_2e2_over_h_per_nm_of_width": 2.53, "per_area_of_the_cross_section_per_fOhm_m2": 0.238, "the_bulk's_per_fOhm_m2": 0.253, "over_the_bulk's": 0.942, "quanta_with_the_chemical_potential_shifted_by_eV": {"-0.2": 3.56, "-0.1": 3.44, "+0.1": 1.99, "+0.2": 2.39}, "conductivity_over_the_bulk's_if_all_states_had_one_lifetime": 0.511}}, "density_of_states_at_the_chemical_potential_per_eV_and_atom_of_the_conductor": 0.362, "the_bulk's_density_of_states": 0.231}}, "agreement_on_the_conductance_per_area": {"[001]": {"range_across_methods_as_percent_of_their_mean": 4, "it_is": "within 3% of the bulk's in at least one method"}, "[1-10]": {"range_across_methods_as_percent_of_their_mean": 8, "it_is": "within 3% of the bulk's in at least one method"}}, "inside_the_film": {"about": "In r²SCAN. The shares of the conductance along [001] weigh each state by its projections on the atoms' spheres, which favour d orbitals.", "layers": 14, "spacings_of_the_top_layers_in_the_bulk_and_here_A": [[0.377, 0.32], [0.698, 0.979], [0.513, 0.404]], "percent_of_the_conductance_by_layer_from_the_top": [["Si", 7.4], ["Si", 5.7], ["Si", 7.3], ["Hf", 12.6], ["Hf", 11.9], ["Si", 3.5], ["Si", 1.6], ["Si", 1.6], ["Si", 3.5], ["Hf", 11.9], ["Hf", 12.6], ["Si", 7.3], ["Si", 5.7], ["Si", 7.4]]}, "structure_in_r²SCAN": {"repeat_A": [[3.6376, 0.0, 0.0], [0.0, 7.5188, 0.0]], "currents'_directions": {"[001]": [1.0, 0.0, 0.0], "[1-10]": [0.0, 1.0, 0.0]}, "atoms_A": [["Si", 2.728, 6.738, 7.4], ["Si", 0.909, 5.359, 7.72], ["Si", 2.728, 2.666, 8.699], ["Hf", 0.909, 0.558, 9.103], ["Hf", 2.728, 5.163, 9.826], ["Si", 0.909, 3.071, 10.297], ["Si", 2.728, 0.313, 11.065], ["Si", 0.909, 6.316, 11.435], ["Si", 2.728, 3.558, 12.203], ["Hf", 0.909, 1.465, 12.674], ["Hf", 2.728, 6.071, 13.397], ["Si", 0.909, 3.963, 13.801], ["Si", 2.728, 1.27, 14.78], ["Si", 0.909, -0.109, 15.1]]}, "run_times": ["r²SCAN relaxation of a bulk crystal, in VASP, 4 runs (2 to 6 atoms): 14 to 372 s each on 16 vCPUs (AMD EPYC, Intel Xeon).", "r²SCAN bands of a bulk crystal, in VASP (6 atoms): 3,902 s on 32 vCPUs (Intel Xeon).", "PBEsol relaxation of a bulk crystal, in VASP, 4 runs (2 to 6 atoms): 5 to 197 s each on 16 vCPUs (Intel Xeon).", "PBEsol bands of a bulk crystal, in VASP (6 atoms): 1,772 s on 32 vCPUs (Intel Xeon).", "RPBE relaxation of a bulk crystal, in VASP, 4 runs (2 to 6 atoms): 10 to 312 s each on 16 vCPUs (AMD EPYC, Intel Xeon).", "RPBE bands of a bulk crystal, in VASP (6 atoms): 1,816 s on 32 vCPUs (AMD EPYC).", "PBEsol bands with spin–orbit coupling of a bulk crystal, in VASP (6 atoms): 18,335 s on 32 vCPUs (AMD EPYC).", "PBEsol relaxation of a film, in VASP, 2 runs (14 atoms): 456 to 1,147 s each on 16 vCPUs (AMD EPYC).", "r²SCAN relaxation of a film, in VASP (14 atoms): 1,594 s on 16 vCPUs (AMD EPYC).", "r²SCAN single point of a film, in VASP, 2 runs (14 atoms): 657 to 777 s each on 16 vCPUs (AMD EPYC).", "r²SCAN bands of a film, in VASP (14 atoms): 9,886 s on 16 vCPUs (AMD EPYC).", "r²SCAN single point of a bulk crystal, in VASP, 2 runs (2 to 6 atoms): 27 to 1,259 s each on 16 vCPUs (AMD EPYC).", "PBEsol bands of a film, in VASP (14 atoms): 3,787 s on 16 vCPUs (AMD EPYC).", "PBEsol single point of a bulk crystal, in VASP, 2 runs (2 to 6 atoms): 9 to 441 s each on 16 vCPUs (Intel Xeon).", "RPBE bands of a film, in VASP (14 atoms): 3,618 s on 16 vCPUs (AMD EPYC).", "RPBE single point of a bulk crystal, in VASP, 2 runs (2 to 6 atoms): 9 to 530 s each on 16 vCPUs (AMD EPYC).", "PBEsol bands with spin–orbit coupling of a film, in VASP (14 atoms): 17,345 s on 16 vCPUs (AMD EPYC)."]}